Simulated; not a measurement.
{"formula": "Rb2CoCl5", "space_group": "P2/m", "property": "magnetic ground state among collinear orders", "method": {"name": "r²SCAN+U+rVV10 (U = 2.3 eV on Co)", "program": "dft", "known_error": "On oxides and halides with a U in our tests, it told rightly whether a magnet has a net moment or is an antiferromagnet in 158 of 184, missed measured ordered moments by 0.3 μB on average, and gave an order to 10 of 11 that really have none. Its competing phases and elements may have used any of our builds. Put on one zero, their energies agreed within 0.13 meV per atom in nine of ten, but about one magnetic run in fifty ended in another state."}, "notes": ["The moments are spins alone, and a site's is that within a sphere whose radius is about 0.4 of its atom's shortest bond.", "A label such as Cl2 counts that element's sites, in the structure's order.", "In our tests on five chlorides and bromides, the gap in r²SCAN with a U was up to 1.5 eV too narrow.", "With a U, an order of the d orbitals can distort a crystal far more than it really does."], "caution": "Some of these results are doubtful; see the notes after them.", "structure": {"cell": {"a": 4.943, "b": 6.808, "c": 6.783, "beta": 90.17}, "sites": [["Rb", "1a", 0, 0, 0], ["Rb", "1f", 0, 0.5, 0.5], ["Co", "1e", 0.5, 0.5, 0], ["Cl", "1b", 0, 0.5, 0], ["Cl", "4o", 0.498, 0.2622, 0.2371]], "relaxed_in": "r²SCAN+U+rVV10 (U = 2.3 eV on Co)", "starting_structure": "a calculated one, made by putting other elements into a structure from the Materials Project or the Crystallography Open Database and relaxing it with the learned potential PET-OMat"}, "values": {"magnetic_order": "antiferromagnetic", "kind_of_order_is_decided_in_this_method": true, "net_moment_μB_per_formula_unit": 0.0, "site_moments_μB": {"Co": [2.11, -2.11], "Cl2": [0.06, -0.06]}, "list_of_orders": [{"order": "the ground state's order (spins opposed in all of the Co–Co pairs at 4.94 Å and all at 6.80 Å)", "energy_meV_per_magnetic_atom": -58}, {"order": "spins opposed in all of the Co–Co pairs at 4.94 Å and none at 6.80 Å", "energy_meV_per_magnetic_atom": -52}, {"order": "parallel spins", "energy_meV_per_magnetic_atom": 0}, {"order": "spins opposed in none of the Co–Co pairs at 4.94 Å and all at 6.80 Å", "energy_meV_per_magnetic_atom": 15.5}]}, "ground_state": {"method": "r²SCAN+U+rVV10", "program": "dft", "energy_above_hull_meV_per_atom": 52}, "notes_on_the_results": {"notes": ["By their coarse meshes of k-points, the list's energies can be several meV off.", "The crystal's structure is within 0.1 Å of space group P4/mmm.", "The crystal's relaxation began in space group P4/mmm with 8 atoms in the primitive cell, and didn't keep that symmetry.", "Spins are opposed in all of the Co–Co pairs at 4.94 Å and in all at 6.78 Å. The spins form alternating (1 1 −1) layers, 3.4 Å apart. In the usual tetragonal axes of the undistorted crystal, they are (111) layers. The pairs that Cl bridges at over 140° are Co–Cl–Co at 4.94 Å (180°), all opposed.", "This is the lowest state found from 11 collinear starts. The list's distances and energies, per Co, are from rougher runs with fewer k-points, on one structure close to the final one. With the two compared states relaxed and with the full k-points, this state lies 46 meV per Co below parallel spins. The list leaves out further states, from +16.4 up. In the list, the state at 0 is a metal.", "The electrons with a U may settle in several states, and this is the lowest that a search found in this cell. The orbitals with a U have less symmetry than the starting structure, and the atoms were free to follow."]}}